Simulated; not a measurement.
{"formula": "Tl4UPu3Te8", "space_group": "R-3m", "property": "orbital make-up of the electronic states", "method": {"name": "r²SCAN+rVV10, with Löwdin's projections of the states", "program": "our DFT code", "known_error": "In our tests on 61 crystals, our DFT code and VASP agreed within 0.05 eV on a centre and 1 point on a share nine times in ten, but another choice of orbitals often changes a share by 10 to 60% of itself, and typically moves a centre by 0.1 eV, or by 0.3 for an early metal's d and 0.7 for a metal's p."}, "notes": ["Our DFT code projects the states on free atoms' orbitals, made orthogonal by Löwdin's method, and our own script averages over energy, so counts and shares are approximate.", "The remaining notes are on the crystal's structure and ground state.", "A partly filled 5f shell has several states in r²SCAN, and a calculation can end in one that is up to 0.1 eV per atom above the lowest, with another gap and another ranking of the magnetic orders. In our tests, r²SCAN's volumes for metals with moments on uranium, plutonium or americium ran from 6% too small to 15% too large.", "The ground state's moments on uranium and plutonium are the spins alone, without the orbital moments that spin–orbit coupling brings. The real moments on uranium and plutonium, and their order, may be quite different, and in many such metals they vanish.", "r²SCAN+rVV10 can choose the wrong magnetic order, or give one to a crystal that really has none."], "caution": "The crystal's structure or ground state is in some doubt; see the notes after the results.", "structure": {"cell": {"a": 9.041, "c": 24.111}, "sites": [["Tl", "3a", 0, 0, 0], ["Tl", "9e", 0.5, 0, 0], ["U", "3b", 0, 0, 0.5], ["Pu", "9d", 0.5, 0, 0.5], ["Te", "6c", 0, 0, 0.2395], ["Te", "18h", 0.1662, 0.8338, 0.5732]], "relaxed_in": "r²SCAN+rVV10", "starting_structure": "a calculated one from the Alexandria database"}, "values": {"filled_shells": null, "shares_of_the_band_edges_percent": null}, "ground_state": {"method": "r²SCAN+rVV10", "program": "our DFT code", "energy_above_hull_meV_per_atom": 0, "magnetic_order": "antiferromagnetic", "kind_of_order_is_decided_in_this_method": false}, "notes_on_the_results": {"notes": ["A run for this analysis departs from the ground state's: a moment differs by 5.22 μB and the bands overlap by at least 0.15 eV where they had a gap of 0.08, though this report still divides filled states from empty ones at the valence-band top. So one of the two isn't converged, or they are in different states. For that reason its figures, which follow, don't count as the crystal's values. Filled states per atom, of the shells that this analysis covers, with their centre, and in brackets their mean energies around the 10% and the 90% mark: Tl 6s, 1.9 electrons at −5.61 eV (−6.63 to −2.03); Tl 6p, 1.0 electrons at −4.50 eV (−11.45 to −2.15); U 6d, 2.2 electrons at −3.86 eV (−10.81 to −1.85); U 5f, 3.7 electrons at −0.61 eV (−2.02 to −0.12); Pu 6d, 2.1 electrons at −4.25 eV (−11.40 to −1.79); Pu 5f, 6.5 electrons at −1.25 eV (−2.33 to −0.08); Te 5s, 1.6 electrons at −11.42 eV (−12.14 to −9.98); Te 5p, 4.4 electrons at −2.94 eV (−4.65 to −1.80). Energies are from the valence-band top, and states are counted down to −12 eV, or −17 for Tl 6s, Tl 6p, U 6d, Pu 6d, Te 5s and Te 5p. A shell may have gaps between its marks, and a little weight in a distant band can pull either one far out. The d shells of U and Pu are wide enough to take in part of their neighbours' states, so their counts can be too high. In reality the 5f states of U and Pu are much changed by spin–orbit coupling and by correlation, which are left out, so their figures are only a rough guide.", "A run for this analysis departs from the ground state's: a moment differs by 5.22 μB and the bands overlap by at least 0.15 eV where they had a gap of 0.08, though this report still divides filled states from empty ones at the valence-band top. So one of the two isn't converged, or they are in different states. For that reason its figures, which follow, don't count as the crystal's values. States within 0.3 eV of the valence-band top: 70% Pu 5f, 17% U 5f, 5% Te 5p, 3% Pu 6d, 2% Tl 6p and 1% U 6d. The highest filled state itself is 78% U 5f, 15% Te 5p, 4% Pu 5f and 1% Tl 6p. The d shell of Pu is wide enough to take in part of its neighbours' states, so its share can be too high. States within 0.3 eV of the conduction-band bottom: 77% Pu 5f, 13% Te 5p, 3% U 5f, 2% Tl 6p, 2% Pu 6d, 1% U 6d and 1% Tl 6s. The lowest empty state itself is 86% Pu 5f, 4% U 5f, 3% Te 5p, 3% Pu 6d, 2% Tl 6p and 1% U 6d. The analysis covers only Tl 6s, Tl 6p, U 6d, U 5f, Pu 6d, Pu 5f, Te 5s and Te 5p, so any other shell, such as the s of U and Pu, counts among the other orbitals, however large its part. In reality the 5f states of U and Pu are much changed by spin–orbit coupling and by correlation, which are left out, so their figures are only a rough guide.", "The remaining notes are on the crystal's structure and ground state.", "The magnetic order is undecided, since the lowest states are too close to rank with confidence.", "In r²SCAN+rVV10, a gap as narrow as this crystal's is often half the real one, or less."]}, "run_times": {"this_property": ["Our DFT code, r²SCAN+rVV10 single point with density of states (32 atoms, 5×5×5 k-mesh, 7×7×7 k-mesh for the density of states, spin-polarised): 27 min on 16 vCPUs (Intel Xeon).", "Our DFT code, r²SCAN+rVV10 single point with density of states (32 atoms, 7×7×7 k-mesh, spin-polarised): 2.0 h on 32 vCPUs (Intel Xeon).", "Our DFT code, r²SCAN+rVV10 single point with density of states, with its SCF unconverged (32 atoms, 7×7×7 k-mesh, spin-polarised): 2.4 h on 16 vCPUs (Intel Xeon).", "Together these used 111 vCPU-hours."]}}